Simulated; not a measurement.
{"fragment": "cyclo[CH(CH2CH3)CH2CH2CH2CH2]", "formula": "C7H14", "face": "CoSi₂(111)", "about": "Part of a network of reactions for the thermal atomic layer deposition of CoSi2 on itself. The slab was cut from the crystal at rev-vdW-DF2's lattice (a = 5.349 Å), and is 10.7 Å thick, with its lowest 50% of atoms held and Si outermost. In rev-vdW-DF2 it had the lowest surface energy of 18 endings of 9 low-index faces that aren't polar, each in its smallest cell, at chemical potentials midway between those of the film's equilibria with its two neighbouring solids. In rev-vdW-DF2's tests of this slab with Cl, CO and an adatom, a finer k-mesh than the energies' moved an energy of adsorption by up to 0.02 eV (1.6%), a wider cell (where the site was the same) by 0.01 eV (1.2%), and more held layers by 0.09 eV (7.5%), where the percentages are of those energies' mean size.", "method": "Plane-wave PAW DFT. rev-vdW-DF2 made the structures and vibrations, from starts that learned potentials proposed, and r²SCAN+rVV10, optB88-vdW and RPBE are single points on those structures. optB88-vdW is close kin to rev-vdW-DF2, so their agreement shows little, and RPBE has no dispersion, so it binds large fragments too weakly. A star marks what is adsorbed. Each fragment is alone in its cell on a clean face, where a film that grows is crowded and rough. Energies are electronic, with no zero-point energy unless they say so. The slab is Co36Si72, with its lowest 54 atoms held, in a cell of 1.12 nm² by 30 Å, with a dipole correction. Its k-mesh is 2×2 shifted for structures and 3×3 shifted for energies, which are extrapolated from a Gaussian smearing of 0.2 eV. Each energy had a search for lower electronic states. rev-vdW-DF2's also tested for a magnet, and the other methods have spin only where it found one. Free molecules and solids were relaxed in rev-vdW-DF2 too, in cells and meshes of their own, and each method has one cutoff for them and the slab. Atoms count as bonded within 1.22 times the sum of their covalent radii plus 0.1 Å, and hollows of different stacking aren't told apart. Wavenumbers are with the slab held still, so by the reduced mass the stretch of a bond to one of its atoms is too low, by up to about half where that atom is much the lighter.", "search": "The learned potential PET-MAD relaxed 112 starts, which were made by docking it at random sites. It then tried 96 changes to the lowest. Another learned potential relaxed 144 more starts. DFT relaxed 5 of the proposed structures.", "known_errors": ["Against 9 binding energies of H, O and small molecules on Ru, Rh and Ir, derived from measurements, the mean absolute error was 0.33 eV (29% of the mean size) in rev-vdW-DF2, 0.49 (43%) in r²SCAN+rVV10, 0.33 (29%) in optB88-vdW and 0.29 (25%) in RPBE. In rev-vdW-DF2, all of them were too strong. RPBE's error is mostly that of NH₃ and two alkanes, which it binds too weakly or not at all. In rev-vdW-DF2, 7 differences between them of over 0.2 eV (0.61 on average) were 25% off, and 100% had the right sign. So rev-vdW-DF2 missed our pass mark (0.2 eV and 25%, with differences under 50% off and 85% right in sign). Trends between faces are barely tested. No measured case had a halogen, a precursor or a large ligand, or was on Mo or a compound.", "A random 75 early fragments were searched again, about three times as hard and from another seed. In rev-vdW-DF2 that found a state over 0.1 eV lower (3% of a mean formation energy) in 6 of them, by at most 0.8 eV. The larger ones among them had had about 50 to 65 starts on PET-MAD, where later ones have 112."], "adsorption_energy_eV": {"reaction": "cyclo[CH(CH2CH3)CH2CH2CH2CH2](g) → cyclo[CH(CH2CH3)CH2CH2CH2CH2]*", "rev-vdW-DF2": -0.54, "r²SCAN+rVV10": -0.55, "optB88-vdW": -0.67, "RPBE": 0.28, "range": "0.95 eV, 186% of their mean size (0.13 eV without RPBE)", "signs": "differ, but only by RPBE's"}, "formation_energy_eV": {"reaction": "7 CH4(g) → cyclo[CH(CH2CH3)CH2CH2CH2CH2]* + 7 H2(g)", "rev-vdW-DF2": 4.09, "r²SCAN+rVV10": 4.72, "optB88-vdW": 3.98, "RPBE": 5.95, "range": "1.97 eV, 42% of their mean size (0.74 eV without RPBE)", "signs": "agree"}, "desorption": {"about": "Whole, by detailed balance with an ideal gas, assuming that every collision sticks with no barrier, on 15 sites a nm². It may react sooner. The adsorbate's atoms vibrate harmonically on a rigid slab, with imaginary modes and those under 50 cm⁻¹ raised to that, which understates the entropy of what is loosely bound.", "°C": [200, 300, 400], "rev-vdW-DF2_zero_point_change_on_adsorbing_eV": -0.0, "free_energy_of_adsorption_at_10_Pa_eV": {"rev-vdW-DF2": [0.72, 0.97, 1.22], "r²SCAN+rVV10": [0.71, 0.96, 1.21], "optB88-vdW": [0.58, 0.84, 1.08]}, "log10_rate_constant_per_s": {"rev-vdW-DF2": [11.5, 12.4, 12.9], "r²SCAN+rVV10": [11.5, 12.3, 12.9], "optB88-vdW": [10.1, 11.2, 11.9], "range": [1.4, 1.2, 1.0]}, "unbound_at_this_structure_or_too_weakly_bound_for_a_rate_in": ["RPBE"]}, "in_rev-vdW-DF2": {"bonded": "no bond to the slab", "bonds_to_the_slab_Å": "none, and the nearest contact is 2.85 Å", "own_bonds_Å": {"C1–C5": 1.53, "C5–C8": 1.53, "C8–C10": 1.54, "C10–C13": 1.54, "C13–C16": 1.55, "C8–C19": 1.54, "C16–C19": 1.55}, "bader_charge_e": -0.06, "bader_charges_e": {"C1": 0.02, "C5": 0.05, "C8": 0.05, "C10": 0.03, "C13": 0.03, "C16": 0.03, "C19": 0.03}, "work_function_eV": {"clean": 5.15, "with_it": 5.01}, "largest_move_of_a_slab_atom_Å": 0.02, "wavenumbers_cm-1": "20 34 40 61 65 77 98 127 162 212 243 383 414 528 605 729 753 793 846 878 911 927 940 951 1000 1025 1029 1083 1119 1159 1169 1184 1217 1238 1254 1265 1274 1282 1296 1320 1334 1356 1422 1427 1432 1435 1442 1446 1455 2838 2895 2897 2912 2920 2922 2926 2929 2955 2974 2979 2985 2991 3003", "poses_and_their_eV_above_it_on_the_structures_mesh": [["no bond to the slab", 0.0], ["no bond to the slab", 0.03]], "structure_Å": "C1 0.00 0.00 3.62; H2 -0.79 -0.40 4.28; H3 0.16 1.05 3.90; H4 -0.39 -0.01 2.59; C5 1.29 -0.81 3.73; H6 2.08 -0.32 3.12; H7 1.66 -0.79 4.77; C8 1.16 -2.27 3.29; H9 0.87 -2.28 2.22; C10 0.12 -3.11 4.06; H11 0.27 -2.95 5.14; H12 -0.92 -2.84 3.82; C13 0.47 -4.55 3.67; H14 -0.04 -4.80 2.72; H15 0.12 -5.29 4.41; C16 2.01 -4.57 3.46; H17 2.27 -5.06 2.51; H18 2.51 -5.14 4.26; C19 2.45 -3.09 3.46; H20 2.91 -2.82 4.43; H21 3.19 -2.86 2.68"}, "run_times": ["a search for a fragment's poses with the learned potential PET-MAD (129 atoms): 1,171 s on 16 vCPUs (Intel Xeon).", "relaxations with a learned potential, and not DFT (129 atoms): 16 s on one shared H100.", "rev-vdW-DF2 relaxation of a slab, 6 runs (108 to 129 atoms): 32 to 446 s each on 16 vCPUs (AMD EPYC, Intel Xeon).", "rev-vdW-DF2 single point on a slab, with a search for lower electronic states, 3 runs (108 to 129 atoms): 27 to 418 s each on 16 vCPUs (AMD EPYC).", "r²SCAN+rVV10 single point on a slab, with a search for lower electronic states, 2 runs (108 to 129 atoms): 159 to 241 s each on 16 vCPUs (AMD EPYC).", "optB88-vdW single point on a slab, with a search for lower electronic states, 2 runs (108 to 129 atoms): 43 to 62 s each on 16 vCPUs (AMD EPYC).", "RPBE single point on a slab, with a search for lower electronic states, 2 runs (108 to 129 atoms): 38 to 134 s each on 16 vCPUs (AMD EPYC).", "rev-vdW-DF2 force constants of an adsorbate by finite differences in the DFT code, 4 runs (129 atoms): 430 to 2,355 s each on 16 vCPUs (AMD EPYC, Intel Xeon)."]}